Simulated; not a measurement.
{"formula": "BaTi4(PO4)6", "space_group": "R-3", "property": "lattice thermal conductivity", "of": {"temperature_K": 600}, "method": {"name": "the phonons' Boltzmann equation with three-phonon, four-phonon and isotope scattering, and wave-like tunnelling between branches, on forces from r²SCAN", "program": "The DFT code, phono3py 4.13 and FourPhonon 1.3, with our own scripts for the force constants", "known_error": "In our test of r²SCAN near 300 K on 7 crystals with such strongly damped phonons, it was typically a factor of 1.4 from the measured value, and mostly too low."}, "notes": ["The crystal is taken as perfectly ordered, and any mixing of its elements on one kind of site, as in a solid solution, would usually lower the conductivity, and greatly if their masses differ widely.", "The conductivity is a mean over directions, for the perfect lattice as it is at 0 K, whether or not that survives to this temperature.", "The force constants were fitted to the forces in 48 randomly displaced supercells, with Born charges found by perturbation theory with r²SCAN.", "The strongest bonds set the cubic forces' share, which says little of a loosely held atom.", "The carriers' medians are weighted by the heat that each mode carries, and that of the free path needn't be the product of the other two. These medians follow whichever modes still carry the heat, so more scattering can raise them.", "Branches are counted from the lowest at each wavevector.", "The phonons' mesh has 225 wavevectors, and a listed mode's share of the heat is that of all its equivalent wavevectors together. The modes nearest Γ also stand for the longer waves that the mesh misses, so their shares, and those of the lowest frequencies, depend on the mesh. The four-phonon rates are sampled at random, so the lifetime and share of a mode that is scattered mostly that way can be far off.", "Tunnelling between branches is in the conductivity, and is left out of the shares of the heat and of the medians.", "The grains' walls are taken to scatter every phonon. The values by axis within one grain have the bulk crystal's tunnelling.", "Wavevectors q are in the reciprocal axes of the conventional cell.", "The remaining notes are on the crystal's structure and ground state.", "In a wide-gap oxide of Ti, V, Nb, Ta, Mo or W, the gap in r²SCAN is typically 0 to 15% below the measured edge of absorption, by our tests."], "caution": "Some of these results are doubtful; see the notes after them.", "structure": {"cell": {"a": 8.296, "c": 23.272}, "sites": [["Ba", "3a", 0, 0, 0], ["Ti", "6c", 0, 0, 0.151], ["Ti", "6c", 0, 0, 0.3521], ["P", "18f", 0.0002, 0.283, 0.7488], ["O", "18f", 0.0091, 0.1893, 0.0954], ["O", "18f", 0.0324, 0.8304, 0.1961], ["O", "18f", 0.0668, 0.2156, 0.3971], ["O", "18f", 0.0797, 0.2203, 0.6997]], "relaxed_in": "r²SCAN", "starting_structure": "a calculated one from the Materials Cloud three-dimensional crystals database, as copied in the data set Massive Atomic Diversity"}, "values": {"conductivity_W_per_m_K": 1.4, "conductivity_by_axis_W_per_m_K": {"a": 1.4, "b": 1.4, "c": 1.5}, "isotopically_pure_conductivity_W_per_m_K": 1.4, "conductivity_in_100_nm_grains_W_per_m_K": 1.4, "conductivity_by_axis_within_one_100_nm_grain_W_per_m_K": {"a": 1.3, "b": 1.3, "c": 1.5}, "frequency_below_which_heat_is_carried_in_100_nm_grains_cm-1": {"50%": 123, "90%": 410}, "percent_of_heat_by_the_lowest_three_branches_in_100_nm_grains": 31, "lattice_thermal_diffusivity_mm2_per_s": 0.52, "isochoric_heat_capacity_MJ_per_m3_K": 2.7, "heat_carriers": {"median_free_path_nm": 0.99, "median_speed_km_per_s": 2.0, "median_lifetime_ps": 0.52, "percent_of_heat_capacity_that_carries_half_the_heat": 3.9}, "frequency_below_which_heat_is_carried_cm-1": {"50%": 115, "90%": 404}, "percent_of_heat_by_frequency_cm-1": {"0 to 50": 30, "50 to 100": 14, "100 to 150": 16, "150 to 200": 10, "200 to 250": 8, "250 to 300": 6, "300 to 350": 2, "350 to 400": 3, "400 to 450": 4, "450 to 500": 3, "over 500": 4}, "percent_of_heat_by_branch": {"1": 12, "2": 15, "3": 8, "4": 3, "5": 5, "6": 2, "7 to 105": 55}, "modes_that_carry_the_most_heat": [{"branch": 2, "at": "q = (1/5, 0, 0)", "equivalent_wavevectors": 6, "frequency_cm-1": 41, "speed_km_per_s": 4.3, "lifetime_ps": 3.7, "percent_of_heat": 7.0}, {"branch": 1, "at": "q = (1/5, 0, 0)", "equivalent_wavevectors": 6, "frequency_cm-1": 35, "speed_km_per_s": 2.9, "lifetime_ps": 6.3, "percent_of_heat": 5.3}, {"branch": 1, "at": "q = (0, 0, 1/3)", "equivalent_wavevectors": 2, "frequency_cm-1": 22, "speed_km_per_s": 4.2, "lifetime_ps": 10, "percent_of_heat": 2.7}, {"branch": 2, "at": "q = (0, 0, 1/3)", "equivalent_wavevectors": 2, "frequency_cm-1": 22, "speed_km_per_s": 4.2, "lifetime_ps": 10, "percent_of_heat": 2.7}, {"branch": 3, "at": "q = (0, 0, 1/3)", "equivalent_wavevectors": 2, "frequency_cm-1": 36, "speed_km_per_s": 7.3, "lifetime_ps": 3.1, "percent_of_heat": 2.5}, {"branch": 2, "at": "q = (0, 1/5, 1/3)", "equivalent_wavevectors": 6, "frequency_cm-1": 37, "speed_km_per_s": 2.9, "lifetime_ps": 3.5, "percent_of_heat": 2.3}, {"branch": 1, "at": "q = (0, 1/5, 1/3)", "equivalent_wavevectors": 6, "frequency_cm-1": 35, "speed_km_per_s": 2.6, "lifetime_ps": 3.4, "percent_of_heat": 2.0}, {"branch": 5, "at": "q = (1/5, 0, 1/3)", "equivalent_wavevectors": 6, "frequency_cm-1": 65, "speed_km_per_s": 4.3, "lifetime_ps": 0.97, "percent_of_heat": 1.5}], "heat_capacity_weighted_anharmonic_linewidth_percent_of_frequency": 5.8, "cubic_forces_at_classical_thermal_displacements_percent_of_harmonic": 18, "four_phonon_percent_of_heat_carrying_phonons_scattering": 30, "tunnelling_percent_of_conductivity": 64}, "ground_state": {"method": "r²SCAN", "program": "dft", "energy_above_hull_meV_per_atom": 0, "magnetic_order": "none"}, "notes_on_the_results": {"notes": ["The conductivity would be 21% higher without four-phonon scattering, and unchanged in the relaxation-time approximation.", "Our own correction for the longest sound waves, which phono3py's mesh samples poorly, gives 3% of the conductivity.", "Tunnelling isn't calculated again for the mean values without four-phonon scattering, with one isotope of each element and in grains, but is held at 0.90 W/(m K).", "By the fitted force constants, the lowest optical mode at Γ is 55 cm⁻¹, moving the atoms mostly perpendicular to c, with 78% of its kinetic energy on Ba and 14% on O; and the lowest mode of the waves that double the cell, at q = (0, 0, 3/2), is 32 cm⁻¹, moving the atoms mostly perpendicular to c, with 84% of its kinetic energy on Ba and 13% on O. Under 40 cm⁻¹ the fit can be off by tens of cm⁻¹, and can hide a weak instability.", "At 600 K its phonons are strongly damped. Heat then also shifts their frequencies, which is left out, and can change the value by a third or more.", "A separate calculation of its harmonic spectrum, by frozen waves, found no imaginary mode at its own wavevectors."]}, "run_times": {"this_property": ["Drawing of randomly displaced supercells: 3 s on 4 vCPUs (AMD EPYC).", "r²SCAN single point, 52 runs: from 8 s (105 atoms, 2 k-points) to 51 s (140 atoms, 2×2×2 k-mesh) on 16 vCPUs (AMD EPYC), summing to 19 min.", "r²SCAN DFPT permittivity and Born charges with their ground state (35 atoms, 25 k-points, further k-points of its own for the field's response): 23 s on 16 vCPUs (AMD EPYC).", "phono3py and FourPhonon, phonon Boltzmann transport with three-phonon scattering and randomly sampled four-phonon processes, after a fit of force constants to given forces (35 atoms, 225 three-phonon q-points): 10 min on 16 vCPUs (Intel Xeon).", "Together these used 7.9 vCPU-hours."]}}